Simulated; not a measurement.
{"formula": "KCoTeO6", "space_group": "P312", "property": "refractive index and optical absorption", "method": {"name": "r²SCAN+U by independent particles, moved to HSE06's gap, without excitons, local fields, phonons or spin–orbit coupling", "program": "dft", "known_error": "We have no test on magnets, and in our tests on 54 other crystals with direct gaps over 1.2 eV, it missed the refractive index measured below the gap by 3% on average."}, "notes": ["The onsets share the error of HSE06's gap. In our tests on 44 magnetic insulators of 3d metals, HSE06 missed the measured gap, mostly an edge of absorption, by 0.7 eV on average, and was usually too wide.", "Coordinates of k are in the reciprocal axes of the conventional cell.", "The remaining notes are on the crystal's structure and ground state.", "In our tests on oxides, the gap in r²SCAN with a U missed measured ones by 0.5 eV on average, and was about as often too wide as too narrow.", "r²SCAN+U can choose the wrong magnetic order, or give one to a crystal that really has none."], "caution": "Some of these results are doubtful; see the notes after them.", "structure": {"cell": {"a": 5.026, "c": 6.01}, "sites": [["K", "1a", 0, 0, 0], ["Co", "1d", "1/3", "2/3", 0.5], ["Te", "1f", "2/3", "1/3", 0.5], ["O", "6l", 0.0113, 0.3931, 0.3213]], "relaxed_in": "r²SCAN+U (U = 2.3 eV on Co)", "starting_structure": "a calculated one from the Alexandria database"}, "values": {"refractive_index_at_long_wavelengths": 2.23, "electronic_permittivity": 4.97, "refractive_index_at_589_nm": 2.64, "refractive_index_at_589_nm_by_polarisation": {"across c": 2.82, "along c": 2.23}, "birefringence_at_long_wavelengths": 0.294, "birefringence_at_589_nm": 0.589, "abbe_number": null, "onset_of_direct_absorption_at_1_per_μm_eV": 2.18, "onset_above_band_gap_eV": 0.0, "onset_of_direct_absorption_at_10_per_μm_eV": 2.63, "direct_absorption_at_589_nm_per_μm": 0, "efficiency_of_an_ideal_solar_cell_0.5_μm_thick_by_direct_absorption_percent": 18.9}, "ground_state": {"method": "r²SCAN+U", "program": "dft", "energy_above_hull_meV_per_atom": 103, "magnetic_order": "ferromagnetic", "kind_of_order_is_decided_in_this_method": false}, "notes_on_the_results": {"notes": ["Every transition is moved up by 1.22 eV, which makes the least direct gap 2.18 eV, as in HSE06. That is also its band gap.", "The transition across r²SCAN+U's least direct gap, at a point near k = (0.67, −0.33, 0.33), is weak: its Kane energy 2|p|²/m is 0.12 eV, as a mean over polarisations (0.17 across c and 0.00 along c). No transition at that point up to 3.0 eV higher has a mean Kane energy of 1 eV.", "Some polarisation reaches 1 per μm at 2.18 eV, and at 2.63 eV all of them do, a spread of 0.45 eV. By axis, it is first reached at 2.18 eV across c and 2.63 eV along c.", "Up to 9 eV, the mean ε₂, smoothed by 0.1 eV, has peaks of 4.7 at 2.8 eV, 6.4 at 3.6 eV, 4.2 at 5.5 eV and 3.6 at 7.0 eV.", "The mean index rises by 0.2652 from 656 to 486 nm, for an Abbe number of 6.2, which doesn't count, since the crystal absorbs at or near those wavelengths.", "Sunlight (AM1.5G) offers 11.1 mA/cm² above the band gap of 2.18 eV, of which a film 500 nm thick on a mirror, with no reflection at its front, absorbs 10.9. With only the radiative loss of a perfect absorber with that gap, a film's efficiency would be 18.9%. That is as uncertain as the absorption near the edge.", "The shift exceeds the gap that it corrects, so the strength of the absorption near the edge is uncertain. Where that absorption is strong, the index is uncertain too, even at long wavelengths. In a magnet one shift for all transitions is crude, and those within an ion's own shell, which colour many such crystals, are missing. If p, d or f levels of Te form a band edge, spin–orbit coupling mixes them, which can brighten a weak or forbidden transition, though not one that parity forbids, and can shrink the spread between polarisations.", "Spin–orbit coupling, which is left out, narrows the band gap by an estimated 0.08 eV, and may move the onsets by as much. The absorption at 589 nm could then be much stronger.", "The remaining notes are on the crystal's structure and ground state.", "The magnetic order is undecided, since the lowest states are too close to rank with confidence.", "The gap depends on the order: in r²SCAN+U and on the same k-points, another state, with opposed spins and no net moment, has a gap that is 0.07 eV wider."]}, "run_times": {"this_property": ["HSE06 single point with band energies (9 atoms, 4×4×4 k-mesh, bands at 2 k-points, spin-polarised): 34 s on 16 vCPUs (Intel Xeon).", "r²SCAN+U single point with independent-particle optics (9 atoms, 294 k-points, 147-point k-mesh for the optics, 74 bands, k·p interpolation between the k-points, spin-polarised): 79 s on 4 vCPUs (Intel Xeon).", "r²SCAN+U single point with independent-particle optics (9 atoms, 294 k-points, 1 k-point for the optics, 18 empty bands, spin-polarised): 87 s on 4 vCPUs (Intel Xeon).", "Together these used 20 vCPU-minutes."]}}